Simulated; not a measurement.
{"material": "amorphous W₅₀Ir₄₀Ta₁₀", "nominal_atomic_percent": {"Ir": 40.0, "Ta": 10.0, "W": 50.0}, "how_its_cells_were_made": "The learned potential PET-MAD-S 1.6 cooled 6 melts of about 100 atoms (starting temperature 2900 to 3400 K) at 24 to 220 K/ps, with its pressure corrected to DFT's, to 45% of their starting temperature, and then to 300 K in a few ps. VASP, in r²SCAN at one k-point, without spin, then relaxed each glass's atoms and volume at 0 K. So fast a quench leaves more disorder than a real glass has, and the composition may really crystallise or unmix.", "cell": "Number 3 of 5. One cell's values scatter about the glass's.", "atoms_in_the_cell": {"Ir": 40, "Ta": 10, "W": 50}, "structure": {"method": "A learned potential's quench, relaxed in r²SCAN by VASP.", "cubic_cell_side_angstrom": 11.688, "positions_angstrom": {"Ir": [[0.35, 1.72, 4.28], [7.24, 6.27, 11.31], [1.06, 0.08, 2.2], [8.43, 8.61, 6.4], [9.95, 4.43, 7.5], [0.07, 2.55, 6.96], [1.29, 10.02, 7.11], [1.43, 4.47, 0.64], [0.92, 8.53, 9.52], [10.26, 8.88, 10.63], [10.66, 4.94, 0.01], [6.54, 9.05, 4.35], [6.53, 5.77, 8.68], [5.14, 3.33, 8.87], [4.67, 10.43, 11.03], [9.3, 6.25, 3.68], [1.84, 7.87, 2.87], [4.3, 2.08, 6.12], [4.9, 0.95, 1.96], [6.74, 3.64, 11.36], [7.5, 3.53, 7.55], [5.85, 8.46, 9.18], [6.71, 11.07, 9.43], [11.47, 8.34, 4.55], [5.26, 1.48, 10.96], [7.97, 5.8, 6.12], [3.8, 5.75, 7.96], [0.48, 10.86, 11.46], [6.95, 1.9, 4.89], [10.46, 10.88, 3.74], [7.5, 4.26, 3.92], [11.38, 10.98, 9.0], [1.42, 1.37, 9.19], [7.29, 7.55, 2.12], [3.03, 0.84, 4.11], [11.01, 3.21, 2.14], [3.77, 8.61, 7.48], [9.37, 1.88, 3.87], [9.03, 9.74, 1.42], [1.13, 5.95, 4.75]], "Ta": [[8.38, 7.55, 8.96], [0.25, 1.84, 11.61], [5.44, 4.43, 6.3], [2.2, 3.47, 5.09], [6.41, 1.0, 7.25], [2.05, 2.55, 2.3], [1.42, 7.52, 7.02], [11.56, 5.89, 2.49], [10.64, 4.01, 4.78], [5.47, 11.51, 4.48]], "W": [[2.9, 3.11, 10.51], [4.47, 7.95, 2.68], [6.07, 9.95, 1.76], [2.5, 9.09, 0.39], [10.99, 11.63, 6.2], [9.42, 11.4, 10.75], [11.58, 9.29, 1.73], [8.83, 11.08, 8.01], [9.16, 1.9, 6.62], [8.35, 11.16, 5.49], [9.48, 7.17, 0.66], [4.07, 0.84, 8.82], [6.02, 6.35, 4.24], [3.19, 5.17, 3.08], [6.18, 10.0, 7.01], [0.12, 3.74, 9.56], [10.62, 8.85, 7.72], [9.27, 2.65, 11.56], [3.65, 6.58, 5.35], [5.77, 5.32, 1.81], [7.77, 11.61, 2.99], [4.86, 3.07, 3.57], [1.81, 5.67, 9.75], [9.03, 8.75, 3.82], [10.93, 6.45, 9.2], [0.84, 5.01, 7.18], [2.8, 0.53, 0.08], [3.79, 9.14, 4.83], [2.68, 3.3, 7.88], [6.02, 7.41, 6.71], [9.98, 0.65, 1.54], [8.81, 4.7, 9.77], [4.74, 5.42, 10.52], [1.81, 0.82, 6.48], [7.27, 0.35, 0.41], [4.27, 3.36, 0.92], [10.3, 1.65, 9.0], [8.48, 4.81, 1.53], [7.44, 9.23, 11.16], [3.86, 11.07, 6.7], [7.66, 1.88, 9.58], [1.4, 10.35, 4.4], [5.29, 7.87, 0.18], [3.48, 10.43, 2.38], [7.26, 2.5, 2.06], [2.48, 10.59, 9.39], [3.42, 7.82, 9.9], [3.13, 6.33, 0.72], [0.6, 7.26, 0.1], [10.44, 6.63, 6.27]]}}, "density": {"method": "The volume that VASP's r²SCAN gave after the learned potential's quench.", "known_error": "Against 31 measured amorphous metals it was 3% high on average, and its root-mean-square error in a change was 9%.", "g_per_cm3": 19.4}, "resistivity": {"method": "Calculated by the Kubo–Greenwood formula, in r²SCAN without spin, by our plane-wave PAW DFT code, at 500 eV on a shifted 3×3×3 mesh. The formula's delta function is broadened to a half-width of 0.1 eV at 1/e of its height. The conductivity is averaged over the axes. The structure is VASP's relaxed one, with no thermal motion, so the temperature enters only by the Fermi function. Spin–orbit coupling, localisation beyond the cell, and a real sample's impurities, voids and surfaces are left out.", "known_error": "It narrowly missed our bar on 93 measured amorphous metals with under 40% of Mn, Fe and Co. It was about 10% low on average, and the root-mean-square error of the logarithm was 26% (32% among films), against 53% for one constant. By a split made afterwards, the 71 that are based on transition metals give 21% against 28%, with 83% of clearly different pairs in the right order, where our bar is 85%. All ten that measure over 300 µΩ cm came out at 0.4 to 0.7 of that. Only one of the 93 held nitrogen, and none was a boride or phosphide of an early transition metal.", "cautions": ["Some of these results are doubtful; see the notes after them."], "at_300_k_microohm_cm": 172.0, "at_other_broadenings_microohm_cm": {"0.05 eV": 186.0, "0.2 eV": 160.0, "0.4 eV": 148.0}, "notes_on_the_results": {"cautions": ["In this cell, the program found no broadening at which the conductivity is level at 300 K.", "Among the checked alloys that were calculated at 100 to 200 µΩ cm, one constant did as well as this method (22%), so a small difference from another such alloy may not be real."]}}, "density_of_states": {"method": "Our sums over the same levels, in r²SCAN without spin, by our plane-wave PAW DFT code, each broadened by exp(−x²/s²) with s = 0.15 eV, and counting both spins.", "known_error": "It wasn't checked against measurements. A measured Sommerfeld coefficient is larger than the bare one, by the electrons' coupling to vibrations and spins.", "at_the_fermi_level_per_ev_and_atom": 0.65}, "run_times": ["r²SCAN ground state and Kubo–Greenwood sums in our DFT code (100 atoms): 353 s on 16 vCPUs (AMD EPYC)."]}